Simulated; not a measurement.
{"formula": "BaYbI4", "space_group": "P2/m", "property": "relaxed structure and formation energy", "method": {"name": "r²SCAN+rVV10", "program": "our DFT code", "known_error": "On layered crystals in our tests, it missed measured formation enthalpies by 0.08 eV per atom and volumes by 1.9% on average. Its competing phases and elements may have used any of our builds. Put on one zero, their energies agreed within 0.13 meV per atom in nine of ten, but about one magnetic run in fifty ended in another state."}, "notes": ["A learned potential took the relaxation's first steps, and DFT finished it. No distortion of lower symmetry was looked for, except any that an order of spins or orbitals brings, so the crystal may be unstable against one.", "The values with spin–orbit coupling rest on a further run, with no atom moved. All the others leave it out. In our tests on six compounds, our DFT code and VASP differed by 0.01 eV per atom on average in the coupling's effect on the formation energy.", "The hull is built from a list of measured and predicted phases of these elements, in the same method. Most of those were relaxed by a learned potential and then loosely by DFT, which in a few left the potential's cell as it was.", "A label such as I1 counts that element's sites, in the structure's order.", "The formation energy is relative to bcc Ba, fcc Yb and solid I₂.", "r²SCAN binds trivalent Yb too weakly, by about 0.6 eV for each Yb atom beyond its usual error, and divalent YbCl₂ by 0.4, in our tests against measurement.", "Its two gaps alone don't show whether spin–orbit coupling has inverted the bands.", "With spin–orbit coupling a gap in r²SCAN+rVV10 is usually too narrow, unless the bands are inverted, so it needn't be nearer the real one than the gap without."], "caution": "Some of these results are doubtful; see the notes after them.", "values": {"formation_energy_eV_per_atom": -1.846, "energy_above_hull_meV_per_atom": 74, "cohesive_energy_eV_per_atom": 3.56, "band_gap_eV": 0.63, "gap_is_direct": true, "least_direct_gap_eV": 0.63, "density_g_per_cm3": 4.98, "volume_Å3_per_atom": 45.44, "magnetic_order": "none", "formation_energy_with_spin_orbit_eV_per_atom": -1.809, "band_gap_with_spin_orbit_eV": 0.16, "least_direct_gap_with_spin_orbit_eV": 0.16, "dimensions_of_bonding": 2, "is_polar": false, "nearest_neighbours_Å": {"Yb–I": 3.1, "Ba–I": 3.4}, "neighbours": {"Ba": "6 I (4 at 3.40 and 2 at 3.45 Å) [BaI₆ octahedron, angles 81 to 99°]", "Yb": "6 I (2 at 3.10 and 4 at 3.17 Å) [YbI₆ octahedron, angles 84 to 96°]", "I1": "2 Yb at 3.17 Å and 1 Ba at 3.45 Å", "I2": "1 Yb at 3.10 Å and 2 Ba at 3.40 Å"}, "lowest_mixture_of_other_formulas": [{"formula": "YbI2", "space_group": "P-3m1", "share_of_atoms": 0.5, "formation_energy_eV_per_atom": -1.744, "structure_is_from": "the Materials Project"}, {"formula": "BaI2", "space_group": "Pnma", "share_of_atoms": 0.5, "formation_energy_eV_per_atom": -2.096, "structure_is_from": "the Materials Project"}], "energy_above_that_mixture_meV_per_atom": 74}, "structure": {"cell": {"a": 7.416, "b": 4.707, "c": 8.358, "beta": 110.85}, "sites": [["Ba", "1a", 0, 0, 0], ["Yb", "1f", 0, 0.5, 0.5], ["I", "2m", 0.2522, 0, 0.7238], ["I", "2n", 0.2614, 0.5, 0.2809]], "relaxed_in": "r²SCAN+rVV10", "before_relaxation": {"source": "a calculated one from the Alexandria database", "space_group": "P2/m", "cell": {"a": 7.938, "b": 4.818, "c": 8.523, "beta": 110.21}, "sites": [["Ba", "1a", 0, 0, 0], ["Yb", "1f", 0, 0.5, 0.5], ["I", "2m", 0.2302, 0, 0.7175], ["I", "2n", 0.2418, 0.5, 0.2757]]}}, "notes_on_the_results": {"notes": ["With a gap as narrow as this crystal's, r²SCAN+rVV10 can put the wrong valley lowest, as it does in Ge.", "Through its 6 I, Ba shares edges with 2 Ba and 4 Yb. Through its 6 I, Yb shares edges with 4 Ba and 2 Yb.", "The strongest bonds, judged by their lengths, form layers, and the shortest contact between those is I–I at 4.09 Å.", "Another structure of this formula, one built by analogy in space group C2/c, lies 8 meV per atom below the crystal. That structure has a formation energy of −1.854 eV per atom and 39.8 Å³ per atom, and is listed with 12 atoms in its primitive cell. On its own mesh of k-points, that structure's gap is 0.7 eV in r²SCAN+rVV10 (a full calculation, which looks between those k-points, may find it up to 1 eV narrower, or closed).", "No moments survive from a start with parallel spins.", "The band gap is direct, at Γ. r²SCAN puts ytterbium's filled 4f states too high, so the real gap may be much wider than r²SCAN's."]}, "run_times": {"relaxation_and_ground_state": ["The learned potential PET-MAD, first guess at the structure, which DFT may not use (6 atoms): 9 s on 4 vCPUs (AMD EPYC).", "Our DFT code, r²SCAN+rVV10 single point, 3 runs (6 atoms): from 13 s (50 k-points) to 25 s (192 k-points) on 4 vCPUs (Intel Xeon), summing to 55 s.", "Our DFT code, r²SCAN+rVV10 relaxation, 2 runs (6 atoms): 7 s (60 k-points, 7 steps) and 14 s (144 k-points, 2 steps) on 16 vCPUs.", "Our DFT code, r²SCAN+rVV10 single point with band energies (6 atoms, 96 k-points, bands at 162 k-points): 7 s on 16 vCPUs (AMD EPYC).", "Our DFT code, r²SCAN+rVV10 single point with band energies (6 atoms, 96 k-points, bands at 5 k-points): 17 s on 4 vCPUs (Intel Xeon).", "Our DFT code, r²SCAN+rVV10+SOC single point with band energies, 2 runs (6 atoms, 50 k-points): 13 s (bands at 11 k-points) and 17 s (with a search for the band edges over many further k-points) on 16 vCPUs (Intel Xeon).", "Together these used 21 vCPU-minutes."]}}